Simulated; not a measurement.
{"formula": "InCl5", "space_group": "P2/m", "property": "band gap", "method": {"name": "HSE06, without phonons or spin–orbit coupling, but for the values that name the coupling", "program": "dft", "known_error": "In our tests on 31 oxides and halides of Zn, Cd, Ga, In, Ge, Sn or Sb, HSE06's gap was nearly always narrower than the measured one, by 0.55 eV on average."}, "notes": ["Coordinates of k are in the reciprocal axes of the conventional cell."], "values": {"band_gap_eV": 3.16, "gap_type": "indirect", "valence_top_at": "zone-boundary point k = (0, 0, 0.5)", "conduction_bottom_at": "Γ", "least_direct_gap_eV": 3.19, "least_direct_gap_at": "Γ", "band_gap_with_spin_orbit_eV": 3.14}, "structure": {"cell": {"a": 3.684, "b": 5.137, "c": 8.706, "beta": 93.8}, "sites": [["In", "1a", 0, 0, 0], ["Cl", "1b", 0, 0.5, 0], ["Cl", "2m", 0.4707, 0, 0.8025], ["Cl", "2n", 0.0726, 0.5, 0.3916]], "relaxed_in": "r²SCAN+rVV10", "starting_structure": "a calculated one from the Alexandria database"}, "ground_state": {"method": "r²SCAN+rVV10", "program": "dft", "energy_above_hull_meV_per_atom": 74, "band_gap_eV": 2.27, "magnetic_order": "none"}, "notes_on_the_results": {"notes": ["The gap with spin–orbit coupling is HSE06's, less the 0.02 eV that the coupling takes from the gap in r²SCAN on this structure.", "The remaining notes are on the crystal's structure and ground state.", "The crystal's relaxation began in space group Pm with 6 atoms in the primitive cell, and ended within 0.03 Å of the higher symmetry of space group P2/m."]}, "run_times": {"this_property": ["HSE06 single point with band energies (6 atoms, 64 k-points, bands at 1 k-point): 13 s on 16 vCPUs (Intel Xeon).", "r²SCAN single point, 2 runs (6 atoms): 9 s (60 k-points) and 19 s (240 k-points) on 4 vCPUs (Intel Xeon).", "r²SCAN single point with band energies, 2 runs (6 atoms, 60 k-points): 13 s (bands at 40 k-points) and 17 s (bands at 135 k-points) on 4 vCPUs (Intel Xeon).", "r²SCAN+SOC single point with band energies (6 atoms, 60 k-points, with a search for the band edges over many further k-points): 9 s on 16 vCPUs (Intel Xeon).", "Together these used 9.7 vCPU-minutes.", "Of these, the runs added for a study of the band edges with spin–orbit coupling (methods run: r²SCAN, r²SCAN+SOC) used 6.3 vCPU-minutes.", "A calculation may also rest on runs that weren't added for it."]}}